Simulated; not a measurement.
{"formula": "HfTaGa", "space_group": "Ima2", "property": "relaxed structure and formation energy", "method": {"name": "r²SCAN", "program": "dft", "known_error": "On alloys and other crystals with few anions or none in our tests, it missed measured formation enthalpies by 0.05 eV per atom and volumes by 1.5% on average. Its competing phases and elements may have used any of our builds. Put on one zero, their energies agreed within 0.13 meV per atom in nine of ten, but about one magnetic run in fifty ended in another state."}, "notes": ["A learned potential took the relaxation's first steps, and DFT finished it. No distortion of lower symmetry was looked for, except any that an order of spins or orbitals brings, so the crystal may be unstable against one.", "The values with spin–orbit coupling rest on a further run, with no atom moved. All the others leave it out.", "The hull is built from a list of measured and predicted phases of these elements, in the same method. Most of those were relaxed by a learned potential and then loosely by DFT, which in a few left the potential's cell as it was.", "In our tests the cohesive energies of 22 transition metals missed by 0.4 eV per atom on average, and a compound carries its elements' errors in proportion.", "The states at the Fermi level are averaged over about 0.1 eV.", "The formation energy is relative to hcp Hf, bcc Ta and α-Ga.", "Our list of phases has no other structure of this formula, so none was compared."], "values": {"formation_energy_eV_per_atom": -0.402, "energy_above_hull_meV_per_atom": 49, "cohesive_energy_eV_per_atom": 6.12, "band_gap_eV": 0.0, "states_at_fermi_level_per_eV_per_atom": 0.35, "unenhanced_sommerfeld_coefficient_mJ_per_K2_per_mol_of_atoms": 0.82, "density_g_per_cm3": 13.21, "volume_Å3_per_atom": 17.98, "magnetic_order": "none", "formation_energy_with_spin_orbit_eV_per_atom": -0.405, "band_gap_with_spin_orbit_eV": 0.0, "states_at_fermi_level_with_spin_orbit_per_eV_per_atom": 0.35, "dimensions_of_bonding": 3, "is_polar": true, "nearest_neighbours_Å": {"Ga–Ga": 2.58, "Ta–Ga": 2.74, "Hf–Ga": 2.76}, "neighbours": {"Hf": "4 Ga (2 at 2.76 and 2 at 2.79 Å), 7 Ta at 2.83 to 3.48 Å and 4 Hf (2 at 3.25 and 2 at 3.47 Å)", "Ta": "4 Ga (2 at 2.74 and 2 at 2.77 Å), 7 Hf at 2.83 to 3.48 Å and 4 Ta (2 at 3.27 and 2 at 3.46 Å)", "Ga": "2 Ga at 2.58 Å, 4 Ta (2 at 2.74 and 2 at 2.77 Å) and 4 Hf (2 at 2.76 and 2 at 2.79 Å)"}, "lowest_mixture_of_other_formulas": [{"formula": "Hf3Ta2Ga3", "space_group": "P6_3/mcm", "share_of_atoms": 0.889, "formation_energy_eV_per_atom": -0.506, "structure_is_by_analogy": true}, {"formula": "Ta", "space_group": "P-42_1m", "share_of_atoms": 0.111, "formation_energy_eV_per_atom": -0.01, "lies_below_the_elements_reference": true, "structure_is_from": "the Materials Project"}], "energy_above_that_mixture_meV_per_atom": 49}, "structure": {"cell": {"a": 5.153, "b": 6.475, "c": 6.468}, "sites": [["Hf", "4b", 0.25, 0.153, 0], ["Ta", "4b", 0.25, 0.6559, 0.1908], ["Ga", "4a", 0, 0, 0.3511]], "relaxed_in": "r²SCAN", "before_relaxation": {"source": "a calculated one from the Open Quantum Materials Database", "space_group": "Ima2", "cell": {"a": 5.173, "b": 6.497, "c": 6.494}, "sites": [["Hf", "4b", 0.25, 0.1542, 0], ["Ta", "4b", 0.25, 0.6542, 0.1912], ["Ga", "4a", 0, 0, 0.3497]]}}, "notes_on_the_results": {"notes": ["No lower state came from starting with parallel spins."]}, "run_times": {"relaxation_and_ground_state": ["The learned potential PET-MAD, first guess at the structure, which DFT may not use (6 atoms): 16 s on 4 vCPUs (AMD EPYC).", "r²SCAN single point, 5 runs (6 atoms): from 11 s (320 k-points, light settings) to 32 s (320 k-points, spin-polarised, light settings) on 4 vCPUs (Intel Xeon), summing to 1.9 min.", "r²SCAN relaxation (6 atoms, 320 k-points, 6 steps): 25 s on 4 vCPUs (AMD EPYC).", "r²SCAN relaxation (6 atoms, 864 k-points, 4 steps): 12 s on 16 vCPUs (AMD EPYC).", "r²SCAN single point with band energies (6 atoms, 384 k-points, bands at 317 k-points): 11 s on 16 vCPUs (AMD EPYC).", "r²SCAN single point with density of states (6 atoms, 192 k-points, 1,536-point k-mesh for the density of states): 23 s on 4 vCPUs (AMD EPYC).", "r²SCAN+SOC single point with density of states (6 atoms, 192 k-points, 1,536-point k-mesh for the density of states): 49 s on 16 vCPUs (Intel Xeon).", "Together these used 31 vCPU-minutes."]}}